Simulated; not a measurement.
{"formula": "Y5Zn2Sn", "space_group": "I4/mcm", "property": "relaxed structure and formation energy", "method": {"name": "r²SCAN", "program": "dft", "known_error": "On alloys and other crystals with few anions or none in our tests, it missed measured formation enthalpies by 0.05 eV per atom and volumes by 1.5% on average. Its competing phases and elements may have used any of our builds. Put on one zero, their energies agreed within 0.13 meV per atom in nine of ten, but about one magnetic run in fifty ended in another state."}, "notes": ["A learned potential took the relaxation's first steps, and DFT finished it. No distortion of lower symmetry was looked for, except any that an order of spins or orbitals brings, so the crystal may be unstable against one.", "The values with spin–orbit coupling rest on a further run, with no atom moved. All the others leave it out.", "The hull is built from a list of measured and predicted phases of these elements, in the same method. Most of those were relaxed by a learned potential and then loosely by DFT, which in a few left the potential's cell as it was.", "In our tests the cohesive energies of 22 transition metals missed by 0.4 eV per atom on average, and a compound carries its elements' errors in proportion.", "The states at the Fermi level are averaged over about 0.1 eV.", "A label such as Y1 counts that element's sites, in the structure's order.", "The formation energy is relative to hcp Y (ferromagnetic in r²SCAN, unlike the real metal; the moments lower that metal by about 40 meV per Y atom), hcp Zn and grey Sn.", "Our list of phases has no other structure of this formula, so none was compared.", "r²SCAN puts grey tin, the reference for Sn, about 0.1 eV per atom too far below white tin, the metal (against the real difference in Mehl et al., arXiv:2010.07168). So a metal's formation energy can be about 0.1 eV too high for each Sn atom, as our fit to measured intermetallics also finds, with a wide scatter. That changes its energy above the hull only where elemental Sn is a competing phase."], "structure": {"cell": {"a": 8.06, "c": 13.029}, "sites": [["Y", "4c", 0, 0, 0], ["Y", "16l", 0.1576, 0.6576, 0.1445], ["Zn", "8h", 0.3676, 0.8676, 0], ["Sn", "4a", 0, 0, 0.25]], "relaxed_in": "r²SCAN", "before_relaxation": {"source": "a calculated one from the Alexandria database", "space_group": "I4/mcm", "cell": {"a": 8.089, "c": 13}, "sites": [["Y", "4c", 0, 0, 0], ["Y", "16l", 0.1562, 0.6562, 0.1455], ["Zn", "8h", 0.3654, 0.8654, 0], ["Sn", "4a", 0, 0, 0.25]]}}, "values": {"formation_energy_eV_per_atom": -0.486, "energy_above_hull_meV_per_atom": 4, "cohesive_energy_eV_per_atom": 3.84, "band_gap_eV": 0.0, "states_at_fermi_level_per_eV_per_atom": 0.55, "unenhanced_sommerfeld_coefficient_mJ_per_K2_per_mol_of_atoms": 1.3, "density_g_per_cm3": 5.45, "volume_Å3_per_atom": 26.45, "magnetic_order": "none", "formation_energy_with_spin_orbit_eV_per_atom": -0.486, "band_gap_with_spin_orbit_eV": 0.0, "states_at_fermi_level_with_spin_orbit_per_eV_per_atom": 0.55, "dimensions_of_bonding": 3, "is_polar": false, "nearest_neighbours_Å": {"Y–Zn": 3.01, "Y–Sn": 3.26}, "neighbours": {"Y1": "4 Zn at 3.15 Å, 2 Sn at 3.26 Å and 8 Y at 3.57 Å", "Y2": "3 Zn (2 at 3.01 and 1 at 3.04 Å), 2 Sn at 3.33 Å and 7 Y at 3.46 to 3.76 Å", "Zn": "8 Y (4 at 3.01, 2 at 3.04 and 2 at 3.15 Å) and 1 Zn at 3.02 Å", "Sn": "10 Y (2 at 3.26 and 8 at 3.33 Å)"}, "lowest_mixture_of_other_formulas": [{"formula": "Y2Zn", "space_group": "Pnma", "share_of_atoms": 0.5, "formation_energy_eV_per_atom": -0.273, "structure_is_from": "OQMD"}, {"formula": "Y5Sn3", "space_group": "P6_3/mcm", "share_of_atoms": 0.333, "formation_energy_eV_per_atom": -0.866, "structure_is_from": "the Materials Project"}, {"formula": "YZn", "space_group": "Pm-3m", "share_of_atoms": 0.167, "formation_energy_eV_per_atom": -0.385, "structure_is_from": "the Materials Project"}], "energy_above_that_mixture_meV_per_atom": 4}, "notes_on_the_results": {"notes": ["The relaxed crystal is itself among the listed phases, one built by analogy with a form of La₅Zn₂Sn.", "No lower state came from starting with parallel or opposed spins."]}, "run_times": {"relaxation_and_ground_state": ["The learned potential PET-MAD, first guess at the structure, which DFT may not use (16 atoms): 11 s on 4 vCPUs (Intel Xeon).", "r²SCAN single point, 8 runs (16 atoms): from 12 s (75 k-points, light settings) to 37 s (75 k-points, spin-polarised, light settings) on 4 vCPUs (AMD EPYC), summing to 3.6 min.", "r²SCAN single point, 3 runs (16 atoms, 75 k-points, spin-polarised, light settings): 13 to 18 s each on 16 vCPUs (AMD EPYC), summing to 48 s.", "r²SCAN relaxation (16 atoms, 5×5×5 k-mesh, 5 steps): 14 s on 16 vCPUs (AMD EPYC).", "r²SCAN single point with band energies (16 atoms, 5×5×5 k-mesh, bands at 59 k-points): 15 s on 16 vCPUs (AMD EPYC).", "r²SCAN single point with density of states (16 atoms, 75 k-points, 600-point k-mesh for the density of states): 13 s on 16 vCPUs (AMD EPYC).", "r²SCAN+SOC single point with density of states (16 atoms, 75 k-points, 600-point k-mesh for the density of states): 32 s on 16 vCPUs (AMD EPYC).", "Together these used 48 vCPU-minutes."]}}